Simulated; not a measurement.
{"formula": "C2H8AsNO6", "space_group": "P2_1/c", "property": "refractive index and optical absorption", "method": {"name": "r²SCAN+rVV10 by independent particles, moved to HSE06's gap, without excitons, local fields, phonons or spin–orbit coupling", "program": "dft", "known_error": "In our tests on three crystals of molecules or rare-gas atoms the refractive index was 6 to 9% too high, partly because their relaxed cells are denser than the measured ones."}, "notes": ["The onsets rest on HSE06's gap, which is too narrow in such crystals, and leave out excitons, which lower a real edge and so take back much of that error, or reverse it. In our two tests, that gap lay 0.3 and 0.4 eV above the measured edge of absorption.", "The remaining notes are on the crystal's structure and ground state.", "In a crystal of molecules, the gap in r²SCAN+rVV10 was typically 35 to 45% narrower than by G₀W₀ in our tests."], "values": {"refractive_index_at_long_wavelengths": 1.6, "electronic_permittivity": 2.55, "refractive_index_at_589_nm": 1.61, "refractive_index_at_589_nm_by_polarisation": {"at 43° from a": 1.58, "along b": 1.61, "at 41° from c": 1.63}, "birefringence_at_long_wavelengths": 0.048, "birefringence_at_589_nm": 0.051, "abbe_number": 64, "onset_of_direct_absorption_at_1_per_μm_eV": 6.64, "onset_above_band_gap_eV": 0.33, "onset_of_direct_absorption_at_10_per_μm_eV": 7.38, "direct_absorption_at_589_nm_per_μm": 0, "efficiency_of_an_ideal_solar_cell_0.5_μm_thick_by_direct_absorption_percent": 0.0}, "structure": {"cell": {"a": 7.789, "b": 4.671, "c": 17.363, "beta": 91.82}, "sites": [["C", "4e", 0.2064, 0.2348, 0.0696], ["C", "4e", 0.2817, 0.1346, 0.4989], ["H", "4e", -0.0042, 0.2068, 0.8167], ["H", "4e", 0.091, 0.1158, 0.0524], ["H", "4e", 0.1708, 0.1037, 0.6114], ["H", "4e", 0.2619, 0.6687, 0.9266], ["H", "4e", 0.2814, 0.5884, 0.6486], ["H", "4e", 0.3845, 0.5927, 0.5647], ["H", "4e", 0.3698, 0.0828, 0.308], ["H", "4e", 0.4383, 0.1472, 0.1294], ["As", "4e", 0.25, 0.5319, 0.2944], ["O", "4e", 0.0902, 0.1112, 0.8487], ["O", "4e", 0.1786, 0.6612, 0.2105], ["O", "4e", 0.2094, 0.6082, 0.9781], ["O", "4e", 0.3465, 0.7231, 0.8513], ["O", "4e", 0.392, 0.2415, 0.7762], ["O", "4e", 0.3974, 0.2497, 0.965], ["N", "4e", 0.3332, 0.0372, 0.1057]], "relaxed_in": "r²SCAN+rVV10", "starting_structure": "a measured one from the Crystallography Open Database"}, "ground_state": {"method": "r²SCAN+rVV10", "program": "dft", "energy_above_hull_meV_per_atom": 103, "magnetic_order": "none"}, "notes_on_the_results": {"notes": ["Every transition is moved up by 1.38 eV, which makes the least direct gap 6.35 eV, as in HSE06. The band gap in HSE06 is 6.31 eV, and without phonons nothing is absorbed between the two.", "The transition across r²SCAN+rVV10's least direct gap, at Γ, is weak: its Kane energy 2|p|²/m is 0.33 eV, as a mean over polarisations. The first transition at that point whose mean Kane energy is 1 eV or more lies 1.02 eV higher.", "Some polarisation reaches 1 per μm at 6.37 eV, and at 7.05 eV all of them do, a spread of 0.67 eV. The first polarisation lies along c and the last at 14° from a, 75° apart.", "Up to 13 eV, the mean ε₂, smoothed by 0.1 eV, has peaks of 2.5 at 8.5 eV, 2.2 at 10.4 eV and 2.1 at 11.9 eV."]}, "run_times": {"this_property": ["HSE06 single point with band energies (72 atoms, 8 k-points, bands at 4 k-points): 57 s on 16 vCPUs (Intel Xeon).", "r²SCAN+rVV10 single point with independent-particle optics (72 atoms, 30 k-points, 306 bands, k·p interpolation between the k-points): 1.7 min on 16 vCPUs (Intel Xeon).", "r²SCAN+rVV10 single point with independent-particle optics (72 atoms, 30 k-points, 1 k-point for the optics, 112 empty bands): 48 s on 16 vCPUs (Intel Xeon).", "Together these used 55 vCPU-minutes."]}}